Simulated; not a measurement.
{"formula": "Nb14IrPt", "space_group": "Cmmm", "property": "Bader charges", "method": {"name": "r²SCAN, with Bader's analysis of the density", "program": "our DFT code", "known_error": "In our tests on over 100 crystals, our DFT code's and VASP's mean charges of an element differed by 0.01 e in the median, and by about 0.3 e at most, in perchlorates, where our DFT code's match a calculation with all the electrons."}, "notes": ["Sites are numbered by element in the order of the structure's list, and are given only where an element's atoms differ by 0.05 e or more.", "A Bader charge is not an oxidation state: in a salt it's usually smaller, and in an alloy it also counts how the atoms share the space.", "Our own script averages the atoms' charges, and gives any maximum of the density on a bond between two like atoms of a non-metal or metalloid to those atoms.", "Electrons between the atoms, as in an electride, count as an atom's unless the density has a maximum there.", "The values leave out spin–orbit coupling."], "values": {"mean_charges_e": {"Nb": 0.25, "Ir": -1.77, "Pt": -1.71}, "charges_of_unlike_sites_e": {"Nb1": 0.02, "Nb2": -0.01, "Nb3": 0.08, "Nb4": 0.67, "Nb5": 0.13, "Nb6": 0.37}, "mean_basin_volumes_Å3": {"Nb": 16.8, "Ir": 22.3, "Pt": 22.1}}, "structure": {"cell": {"a": 6.626, "b": 9.27, "c": 9.112}, "sites": [["Nb", "2a", 0, 0, 0], ["Nb", "2b", 0.5, 0, 0], ["Nb", "4e", 0.25, 0.25, 0], ["Nb", "4f", 0.25, 0.25, 0.5], ["Nb", "8n", 0, 0.249, 0.2557], ["Nb", "8o", 0.2538, 0, 0.2553], ["Ir", "2c", 0.5, 0, 0.5], ["Pt", "2d", 0, 0, 0.5]], "relaxed_in": "r²SCAN", "starting_structure": "a calculated one from the Alexandria database"}, "ground_state": {"method": "r²SCAN", "program": "our DFT code", "energy_above_hull_meV_per_atom": 43, "magnetic_order": "none"}, "run_times": {"this_property": ["Our DFT code, r²SCAN single point with Bader charges (16 atoms, 800 k-points): 29 s on 16 vCPUs (AMD EPYC)."]}}